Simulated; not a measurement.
{"formula": "Na2ZnMn2O6", "space_group": "C2/m", "property": "electric field gradients and quadrupole couplings", "method": {"name": "r²SCAN+U (U = 1.7 eV on Mn)", "program": "dft", "known_error": "In our tests on 74 crystals, none a known magnet or with a U, 83 quadrupole couplings lay typically 10% from the measured ones, but small ones can be far off, and in four salts with nearly degenerate d orbitals Fe's Mössbauer splittings were mostly 1.6 to 3 times too large."}, "notes": ["The gradients are for atoms at rest. Vzz is the tensor's principal value of largest size. A coupling is the size of eQVzz/h, for the isotope's tabulated quadrupole moment Q (Stone, IAEA, INDC(NDS)-0833, 2021). A site's number counts its element's sites in the structure's order.", "The gradients are those of the magnetic state, whose order, uneven filling of the orbitals or slight distortion can give a site a gradient or an asymmetry that the structure's symmetry forbids. Where it makes a site's atoms differ, the largest is given. An NQR line leaves out the hyperfine field of that order, which would split it.", "The remaining notes are on the crystal's structure and ground state.", "In our tests on oxides, the gap in r²SCAN with a U missed measured ones by 0.5 eV on average, and was about as often too wide as too narrow.", "r²SCAN+U can choose the wrong magnetic order, or give one to a crystal that really has none."], "caution": "The crystal's structure or ground state is in some doubt; see the notes after the results.", "structure": {"cell": {"a": 5.014, "b": 8.834, "c": 5.643, "beta": 106.19}, "sites": [["Na", "4g", 0, 0.1606, 0], ["Zn", "2c", 0, 0, 0.5], ["Mn", "4h", 0, 0.3346, 0.5], ["O", "4i", 0.2935, 0, 0.3111], ["O", "8j", 0.2368, 0.1826, 0.6902]], "relaxed_in": "r²SCAN+U (U = 1.7 eV on Mn)", "starting_structure": "a calculated one from the Alexandria database"}, "values": {"sites": {"Na": {"Vzz_1e21_V_per_m2": -1.34, "asymmetry": 0.24, "Vzz_axis": "at 40° to its shortest bond (to O)", "isotope": "23Na", "quadrupole_coupling_size_MHz": 3.38, "highest_NQR_line_MHz": 1.71}, "Zn": {"Vzz_1e21_V_per_m2": 3.94, "asymmetry": 0.65, "isotope": "67Zn", "quadrupole_coupling_size_MHz": 11.6, "highest_NQR_line_MHz": 3.26}, "Mn": {"Vzz_1e21_V_per_m2": 1.2, "asymmetry": 0.48, "isotope": "55Mn", "quadrupole_coupling_size_MHz": 9.55, "highest_NQR_line_MHz": 2.75}, "O1": {"Vzz_1e21_V_per_m2": -4.5, "asymmetry": 0.64, "isotope": "17O", "quadrupole_coupling_size_MHz": 2.78, "highest_NQR_line_MHz": 0.781}, "O2": {"Vzz_1e21_V_per_m2": -5.05, "asymmetry": 0.71, "isotope": "17O", "quadrupole_coupling_size_MHz": 3.13, "highest_NQR_line_MHz": 0.868}}}, "ground_state": {"method": "r²SCAN+U", "program": "dft", "energy_above_hull_meV_per_atom": 0, "magnetic_order": "ferromagnetic", "kind_of_order_is_decided_in_this_method": false}, "notes_on_the_results": {"notes": ["The remaining notes are on the crystal's structure and ground state.", "The magnetic order is undecided, since the lowest states are too close to rank with confidence.", "The gap depends on the order: in r²SCAN+U and on the same k-points, another state, with opposed spins and no net moment, has a gap that is 0.11 eV wider."]}, "run_times": {"this_property": ["r²SCAN+U single point with electric field gradients (11 atoms, 360 k-points, spin-polarised): 21 s on 16 vCPUs (Intel Xeon)."]}}